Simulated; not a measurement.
{"formula": "Cu3GeO2(PO4)2", "space_group": "P2_1/m", "property": "magnetic ground state among collinear orders", "method": {"name": "r²SCAN", "program": "dft", "known_error": "On insulators without a U in our tests, it told rightly whether a magnet has a net moment or is an antiferromagnet in 124 of 135, missed measured ordered moments by 0.4 μB on average, and gave an order to 9 of 22 that really have none. Its competing phases and elements may have used one too. Put on one zero, their energies agreed within 0.13 meV per atom in nine of ten, but about one magnetic run in fifty ended in another state."}, "notes": ["The moments are spins alone, and a site's is that within a sphere whose radius is about 0.4 of its atom's shortest bond.", "A label such as Cu1 counts that element's sites, in the structure's order."], "caution": "Some of these results are doubtful; see the notes after them.", "structure": {"cell": {"a": 4.665, "b": 8.295, "c": 9.607, "beta": 104.33}, "sites": [["Cu", "2a", 0, 0, 0], ["Cu", "4f", 0.0562, 0.0656, 0.3326], ["Ge", "2e", 0.313, 0.25, 0.8235], ["P", "2e", 0.5032, 0.25, 0.1323], ["P", "2e", 0.5927, 0.25, 0.5464], ["O", "2e", 0.2967, 0.25, 0.43], ["O", "2e", 0.52, 0.25, 0.6966], ["O", "2e", 0.605, 0.25, 0.9859], ["O", "2e", 0.7947, 0.25, 0.2501], ["O", "4f", 0.1129, 0.0749, 0.8271], ["O", "4f", 0.232, 0.5984, 0.4657], ["O", "4f", 0.325, 0.0978, 0.1387]], "relaxed_in": "r²SCAN", "starting_structure": "a calculated one from the Materials Project"}, "values": {"magnetic_order": "antiferromagnetic", "kind_of_order_is_decided_in_this_method": true, "net_moment_μB_per_formula_unit": 0.0, "site_moments_μB": {"Cu1": [0.68, -0.68], "Cu2": [0.7, -0.7], "O6": [0.04, -0.04], "O7": [0.04, -0.04]}, "list_of_orders": [{"order": "the ground state's order (spins opposed in all of the Cu2–Cu2 pairs at 3.05 Å, all of the Cu1–Cu2 pairs at 3.18 Å, all of the Cu2–Cu2 pairs at 3.57 Å and all of the Cu1–Cu1 pairs at 4.67 Å)", "energy_meV_per_magnetic_atom": -28}, {"order": "spins opposed in all of the Cu2–Cu2 pairs at 3.05 Å, all of the Cu1–Cu2 pairs at 3.18 Å, none of the Cu2–Cu2 pairs at 3.57 Å and all of the Cu1–Cu1 pairs at 4.67 Å", "energy_meV_per_magnetic_atom": -27}, {"order": "spins opposed in all of the Cu2–Cu2 pairs at 3.05 Å, all of the Cu1–Cu2 pairs at 3.18 Å, none of the Cu2–Cu2 pairs at 3.57 Å and none of the Cu1–Cu1 pairs at 4.67 Å", "energy_meV_per_magnetic_atom": -22}, {"order": "parallel spins", "energy_meV_per_magnetic_atom": 0}]}, "ground_state": {"method": "r²SCAN", "program": "dft", "energy_above_hull_meV_per_atom": 17}, "notes_on_the_results": {"notes": ["By their coarse meshes of k-points, the list's energies can be several meV off.", "Spins are opposed in all of the Cu2–Cu2 pairs at 3.06 Å and in all of the Cu1–Cu2 pairs at 3.19 Å.", "This is the lowest state found from 27 collinear starts. The list's distances and energies, per Cu, are from rougher runs with fewer k-points, on the structure relaxed from parallel spins. With the two compared states relaxed and with the full k-points, this state lies 29 meV per Cu below parallel spins. The list leaves out further states, from −20 up.", "Without a U, the gap in r²SCAN of a compound with moments on an open d shell can be several times too narrow."]}}